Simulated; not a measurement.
{"material": "amorphous Al₀.₆Si₀.₄O₁.₀₃N₀.₄₄ on GaN", "family": "amorphous insulators on GaN and silicon carbide", "design": {"channel": "GaN", "host": "Al", "guest": "Si", "share": 0.4, "nitrogen": 0.3}, "what": "one periodic stack of amorphous Al₀.₆Si₀.₄O₁.₀₃N₀.₄₄ and GaN(0001), with two interfaces", "formula": "Al33Ga120H18N147O62Si22", "method": "Quenched from the melt with the learned potential PET-MAD, and partly relaxed in r²SCAN with the channel's inner planes held. The barriers use this stack's line-up, HSE06 edges for the channel, and dielectric-dependent PBE0 edges for the vibrating glass. The channel is two mirrored halves, whose backs are capped with hydrogen and face each other across a gap.", "check_against_measurements": {"summary": "Barriers for holes were compared with 18 photoemission values from three groups, mostly of simple oxides on GaN. A change of insulator within one group's values was 0.63 eV off, against 1.03 eV for predicting no change, but among the metal oxides alone it was hardly better than predicting no change. Barriers for electrons failed the same check (1.6 eV off, no better than no change), and oxynitrides, the interface's own dipole and the other properties are unchecked.", "properties": {"barrier for holes": {"bar": "missed, with an error in a change of 0.63 eV, where 0.5 was allowed and predicting no change gives 1.03", "least_change_taken_as_resolved": "0.65 eV"}}, "failed": {"barrier for electrons": "an error in a change of 1.63 eV, against a bar of 0.50 and 1.60 for predicting no change"}}, "known_limit": "Against 12 measured cases on GaN and SiC, ten of this method's conduction edges were within about 0.8 eV, as often high as low. MgO's was about 3 eV too low, and that of an oxide of Al and Ti 1.5 eV too high. So a change in the barrier for electrons between insulators was no better than predicting none.", "caveats": ["By our own rule, a cell is partly crystallised if its cations' strongest Bragg peak is over half a perfect crystal's. Glassy ones have 0.15 to 0.4 of it, and some lie between.", "The hybrid's gaps of these glasses can miss those of real films by about 2 eV either way. Silica's is 9.9 eV against a measured 8.9 (Afanas'ev and Stesmans, 2000), and MgO's barriers on GaN are 2.3 eV for holes and 0.1 for electrons, against a measured 1.2 and 2.8 (Supardan and colleagues, 2019)."], "against_photoemission": "This very pair wasn't compared. In the check's Al₂O₃ on GaN, the insulator's conduction edge over the channel's valence edge is 0.13 eV above the median of 3 series of measurements (whose values span 0.8 eV), and the barrier for holes is within 0.1 eV of the median of 2 series of measurements (whose values span 0.8 eV). In the check's Al₀.₆₄Ti₀.₃₆O₁.₆₈ on GaN, the insulator's conduction edge over the channel's valence edge is 1.55 eV above one group's measured value, and the barrier for holes is 0.66 eV above one group's measured value. Nitrogen moves the valence edge, and this design may miss by another amount.", "quench_ps": 14.1, "partly_crystallised": false, "strongest_bragg_peak_of_the_cations": 0.166, "barriers_ev": {"electrons": 2.704, "holes": 0.441}, "r2scan_gap_at_one_k_point_ev": 1.23, "largest_force_left_ev_angstrom": 0.095, "structure_from_learned_potential": {"lattice_angstrom": [[9.567, 5.524, 0.0], [-9.567, 5.524, 0.0], [0.0, 0.0, 47.204]], "sites_fractional": [["Ga", 0.9998, 0.5012, 0.5922], ["Ga", 0.1617, 0.8323, 0.5949], ["Ga", 0.0111, 0.0097, 0.5952], ["Ga", 0.1637, 0.3379, 0.595], ["Ga", 0.328, 0.6693, 0.5945], ["Ga", 0.3347, 0.1734, 0.5969], ["Ga", 0.4911, 0.5026, 0.5932], ["Ga", 0.6788, 0.8418, 0.5952], ["Ga", 0.4971, 0.0042, 0.5886], ["Ga", 0.6604, 0.3401, 0.5953], ["Ga", 0.8329, 0.6738, 0.5905], ["Ga", 0.836, 0.1753, 0.594], ["N", 0.1647, 0.6702, 0.5792], ["N", 0.3285, 0.0008, 0.5814], ["N", 0.1727, 0.1759, 0.5809], ["N", 0.3281, 0.5052, 0.5791], ["N", 0.5058, 0.8385, 0.5833], ["N", 0.4987, 0.3397, 0.5804], ["N", 0.6627, 0.671, 0.5809], ["N", 0.8399, 0.007, 0.5812], ["N", 0.6638, 0.1731, 0.5815], ["N", 0.8306, 0.5027, 0.5807], ["N", 0.0011, 0.8396, 0.5802], ["N", 0.999, 0.3364, 0.5788], ["Ga", 0.1666, 0.667, 0.5388], ["Ga", 0.3307, 0.0002, 0.5392], ["Ga", 0.168, 0.1687, 0.5398], ["Ga", 0.3316, 0.4998, 0.539], ["Ga", 0.5005, 0.832, 0.5394], ["Ga", 0.4995, 0.3338, 0.5395], ["Ga", 0.665, 0.6667, 0.539], ["Ga", 0.8351, 0.0011, 0.5397], ["Ga", 0.6681, 0.1692, 0.539], ["Ga", 0.833, 0.4995, 0.5391], ["Ga", 0.0012, 0.8351, 0.539], ["Ga", 0.0011, 0.3339, 0.5386], ["N", 0.0, 0.5, 0.5258], ["N", 0.1667, 0.8333, 0.5258], ["N", 0.0, 0.0, 0.5258], ["N", 0.1667, 0.3333, 0.5258], ["N", 0.3333, 0.6667, 0.5258], ["N", 0.3333, 0.1667, 0.5258], ["N", 0.5, 0.5, 0.5258], ["N", 0.6667, 0.8333, 0.5258], ["N", 0.5, 0.0, 0.5258], ["N", 0.6667, 0.3333, 0.5258], ["N", 0.8333, 0.6667, 0.5258], ["N", 0.8333, 0.1667, 0.5258], ["Ga", 0.0, 0.5, 0.4844], ["Ga", 0.1667, 0.8333, 0.4844], ["Ga", 0.0, 0.0, 0.4844], ["Ga", 0.1667, 0.3333, 0.4844], ["Ga", 0.3333, 0.6667, 0.4844], ["Ga", 0.3333, 0.1667, 0.4844], ["Ga", 0.5, 0.5, 0.4844], ["Ga", 0.6667, 0.8333, 0.4844], ["Ga", 0.5, 0.0, 0.4844], ["Ga", 0.6667, 0.3333, 0.4844], ["Ga", 0.8333, 0.6667, 0.4844], ["Ga", 0.8333, 0.1667, 0.4844], ["N", 0.1667, 0.6667, 0.4708], ["N", 0.3333, 1.0, 0.4708], ["N", 0.1667, 0.1667, 0.4708], ["N", 0.3333, 0.5, 0.4708], ["N", 0.5, 0.8333, 0.4708], ["N", 0.5, 0.3333, 0.4708], ["N", 0.6667, 0.6667, 0.4708], ["N", 0.8333, 1.0, 0.4708], ["N", 0.6667, 0.1667, 0.4708], ["N", 0.8333, 0.5, 0.4708], ["N", 0.0, 0.8333, 0.4708], ["N", 1.0, 0.3333, 0.4708], ["Ga", 0.1667, 0.6667, 0.4293], ["Ga", 0.3333, 1.0, 0.4293], ["Ga", 0.1667, 0.1667, 0.4293], ["Ga", 0.3333, 0.5, 0.4293], ["Ga", 0.5, 0.8333, 0.4293], ["Ga", 0.5, 0.3333, 0.4293], ["Ga", 0.6667, 0.6667, 0.4293], ["Ga", 0.8333, 1.0, 0.4293], ["Ga", 0.6667, 0.1667, 0.4293], ["Ga", 0.8333, 0.5, 0.4293], ["Ga", 0.0, 0.8333, 0.4293], ["Ga", 1.0, 0.3333, 0.4293], ["N", 0.0, 0.5, 0.4158], ["N", 0.1667, 0.8333, 0.4158], ["N", 0.0, 0.0, 0.4158], ["N", 0.1667, 0.3333, 0.4158], ["N", 0.3333, 0.6667, 0.4158], ["N", 0.3333, 0.1667, 0.4158], ["N", 0.5, 0.5, 0.4158], ["N", 0.6667, 0.8333, 0.4158], ["N", 0.5, 0.0, 0.4158], ["N", 0.6667, 0.3333, 0.4158], ["N", 0.8333, 0.6667, 0.4158], ["N", 0.8333, 0.1667, 0.4158], ["Ga", 0.0, 0.5, 0.3743], ["Ga", 0.1667, 0.8333, 0.3743], ["Ga", 0.0, 0.0, 0.3743], ["Ga", 0.1667, 0.3333, 0.3743], ["Ga", 0.3333, 0.6667, 0.3743], ["Ga", 0.3333, 0.1667, 0.3743], ["Ga", 0.5, 0.5, 0.3743], ["Ga", 0.6667, 0.8333, 0.3743], ["Ga", 0.5, 0.0, 0.3743], ["Ga", 0.6667, 0.3333, 0.3743], ["Ga", 0.8333, 0.6667, 0.3743], ["Ga", 0.8333, 0.1667, 0.3743], ["N", 0.1667, 0.6667, 0.3608], ["N", 0.3333, 1.0, 0.3608], ["N", 0.1667, 0.1667, 0.3608], ["N", 0.3333, 0.5, 0.3608], ["N", 0.5, 0.8333, 0.3608], ["N", 0.5, 0.3333, 0.3608], ["N", 0.6667, 0.6667, 0.3608], ["N", 0.8333, 1.0, 0.3608], ["N", 0.6667, 0.1667, 0.3608], ["N", 0.8333, 0.5, 0.3608], ["N", 0.0, 0.8333, 0.3608], ["N", 1.0, 0.3333, 0.3608], ["H", 0.3333, 1.0, 0.3391], ["H", 0.1667, 0.1667, 0.3391], ["H", 0.3333, 0.5, 0.3391], ["H", 0.5, 0.8333, 0.3391], ["H", 0.6667, 0.6667, 0.3391], ["H", 0.6667, 0.1667, 0.3391], ["H", 0.8333, 0.5, 0.3391], ["H", 0.0, 0.8333, 0.3391], ["H", 1.0, 0.3333, 0.3391], ["Ga", 0.0036, 0.4963, 0.0042], ["Ga", 0.1688, 0.8308, 0.9984], ["Ga", 0.0152, 0.0002, 0.9973], ["Ga", 0.165, 0.3292, 0.0035], ["Ga", 0.3348, 0.664, 0.9966], ["Ga", 0.3381, 0.1728, 0.002], ["Ga", 0.5063, 0.5025, 0.0029], ["Ga", 0.6737, 0.833, 0.9994], ["Ga", 0.5035, 0.0, 0.9977], ["Ga", 0.6702, 0.3305, 0.9991], ["Ga", 0.8376, 0.666, 0.0051], ["Ga", 0.8312, 0.164, 0.0003], ["N", 0.1734, 0.6669, 0.0137], ["N", 0.3362, 0.0015, 0.0116], ["N", 0.1709, 0.1668, 0.0153], ["N", 0.3358, 0.4991, 0.0126], ["N", 0.5028, 0.8311, 0.0113], ["N", 0.5065, 0.3361, 0.0147], ["N", 0.6698, 0.6674, 0.0155], ["N", 0.8433, 0.0008, 0.0114], ["N", 0.6656, 0.163, 0.0139], ["N", 0.8347, 0.496, 0.015], ["N", 0.005, 0.8344, 0.0144], ["N", 0.9993, 0.3284, 0.0153], ["Ga", 0.1688, 0.6679, 0.0549], ["Ga", 0.3341, 0.9998, 0.0542], ["Ga", 0.1666, 0.1657, 0.0559], ["Ga", 0.3337, 0.5009, 0.0549], ["Ga", 0.5002, 0.8331, 0.0537], ["Ga", 0.5013, 0.3335, 0.0556], ["Ga", 0.6668, 0.6673, 0.0563], ["Ga", 0.8356, 0.0003, 0.0539], ["Ga", 0.6661, 0.166, 0.0548], ["Ga", 0.8325, 0.4983, 0.056], ["Ga", 0.002, 0.8352, 0.0553], ["Ga", 0.9992, 0.3319, 0.0562], ["N", 0.0, 0.5, 0.0686], ["N", 0.1667, 0.8333, 0.0686], ["N", 0.0, 0.0, 0.0686], ["N", 0.1667, 0.3333, 0.0686], ["N", 0.3333, 0.6667, 0.0686], ["N", 0.3333, 0.1667, 0.0686], ["N", 0.5, 0.5, 0.0686], ["N", 0.6667, 0.8333, 0.0686], ["N", 0.5, 0.0, 0.0686], ["N", 0.6667, 0.3333, 0.0686], ["N", 0.8333, 0.6667, 0.0686], ["N", 0.8333, 0.1667, 0.0686], ["Ga", 0.0, 0.5, 0.11], ["Ga", 0.1667, 0.8333, 0.11], ["Ga", 0.0, 0.0, 0.11], ["Ga", 0.1667, 0.3333, 0.11], ["Ga", 0.3333, 0.6667, 0.11], ["Ga", 0.3333, 0.1667, 0.11], ["Ga", 0.5, 0.5, 0.11], ["Ga", 0.6667, 0.8333, 0.11], ["Ga", 0.5, 0.0, 0.11], ["Ga", 0.6667, 0.3333, 0.11], ["Ga", 0.8333, 0.6667, 0.11], ["Ga", 0.8333, 0.1667, 0.11], ["N", 0.1667, 0.6667, 0.1236], ["N", 0.3333, 1.0, 0.1236], ["N", 0.1667, 0.1667, 0.1236], ["N", 0.3333, 0.5, 0.1236], ["N", 0.5, 0.8333, 0.1236], ["N", 0.5, 0.3333, 0.1236], ["N", 0.6667, 0.6667, 0.1236], ["N", 0.8333, 1.0, 0.1236], ["N", 0.6667, 0.1667, 0.1236], ["N", 0.8333, 0.5, 0.1236], ["N", 0.0, 0.8333, 0.1236], ["N", 1.0, 0.3333, 0.1236], ["Ga", 0.1667, 0.6667, 0.1651], ["Ga", 0.3333, 1.0, 0.1651], ["Ga", 0.1667, 0.1667, 0.1651], ["Ga", 0.3333, 0.5, 0.1651], ["Ga", 0.5, 0.8333, 0.1651], ["Ga", 0.5, 0.3333, 0.1651], ["Ga", 0.6667, 0.6667, 0.1651], ["Ga", 0.8333, 1.0, 0.1651], ["Ga", 0.6667, 0.1667, 0.1651], ["Ga", 0.8333, 0.5, 0.1651], ["Ga", 0.0, 0.8333, 0.1651], ["Ga", 1.0, 0.3333, 0.1651], ["N", 0.0, 0.5, 0.1786], ["N", 0.1667, 0.8333, 0.1786], ["N", 0.0, 0.0, 0.1786], ["N", 0.1667, 0.3333, 0.1786], ["N", 0.3333, 0.6667, 0.1786], ["N", 0.3333, 0.1667, 0.1786], ["N", 0.5, 0.5, 0.1786], ["N", 0.6667, 0.8333, 0.1786], ["N", 0.5, 0.0, 0.1786], ["N", 0.6667, 0.3333, 0.1786], ["N", 0.8333, 0.6667, 0.1786], ["N", 0.8333, 0.1667, 0.1786], ["Ga", 0.0, 0.5, 0.2201], ["Ga", 0.1667, 0.8333, 0.2201], ["Ga", 0.0, 0.0, 0.2201], ["Ga", 0.1667, 0.3333, 0.2201], ["Ga", 0.3333, 0.6667, 0.2201], ["Ga", 0.3333, 0.1667, 0.2201], ["Ga", 0.5, 0.5, 0.2201], ["Ga", 0.6667, 0.8333, 0.2201], ["Ga", 0.5, 0.0, 0.2201], ["Ga", 0.6667, 0.3333, 0.2201], ["Ga", 0.8333, 0.6667, 0.2201], ["Ga", 0.8333, 0.1667, 0.2201], ["N", 0.1667, 0.6667, 0.2336], ["N", 0.3333, 1.0, 0.2336], ["N", 0.1667, 0.1667, 0.2336], ["N", 0.3333, 0.5, 0.2336], ["N", 0.5, 0.8333, 0.2336], ["N", 0.5, 0.3333, 0.2336], ["N", 0.6667, 0.6667, 0.2336], ["N", 0.8333, 1.0, 0.2336], ["N", 0.6667, 0.1667, 0.2336], ["N", 0.8333, 0.5, 0.2336], ["N", 0.0, 0.8333, 0.2336], ["N", 1.0, 0.3333, 0.2336], ["H", 0.3333, 1.0, 0.2553], ["H", 0.1667, 0.1667, 0.2553], ["H", 0.3333, 0.5, 0.2553], ["H", 0.5, 0.8333, 0.2553], ["H", 0.6667, 0.6667, 0.2553], ["H", 0.6667, 0.1667, 0.2553], ["H", 0.8333, 0.5, 0.2553], ["H", 0.0, 0.8333, 0.2553], ["H", 1.0, 0.3333, 0.2553], ["Al", 0.9898, 0.3287, 0.9464], ["O", 0.7061, 0.6027, 0.7243], ["O", 0.4459, 0.5021, 0.6304], ["Si", 0.7794, 0.5284, 0.7429], ["O", 0.6581, 0.6684, 0.6719], ["N", 0.7674, 0.2333, 0.8556], ["O", 0.4023, 0.5706, 0.9075], ["Si", 0.7114, 0.9992, 0.7166], ["Al", 0.9299, 0.6749, 0.8001], ["Si", 0.1593, 0.9337, 0.9393], ["O", 0.1148, 0.7976, 0.8006], ["Si", 0.9416, 0.0423, 0.8595], ["O", 0.5743, 0.19, 0.6767], ["Al", 0.5261, 0.9602, 0.7551], ["N", 0.346, 0.2547, 0.7504], ["N", 0.9815, 0.1827, 0.8806], ["O", 0.7398, 0.6759, 0.9168], ["Al", 0.8505, 0.4226, 0.8455], ["Al", 0.1506, 0.7201, 0.8309], ["Al", 0.3058, 0.2481, 0.7097], ["Si", 0.1498, 0.6521, 0.6448], ["O", 0.3587, 0.2716, 0.9642], ["O", 0.4801, 0.2171, 0.8645], ["N", 0.1788, 0.0767, 0.6919], ["Al", 0.6832, 0.7381, 0.7949], ["Al", 0.1001, 0.9401, 0.718], ["N", 0.1119, 0.0627, 0.8591], ["O", 0.6023, 0.8553, 0.7362], ["O", 0.9016, 0.5153, 0.7242], ["O", 0.2132, 0.6521, 0.9056], ["O", 0.3875, 0.1806, 0.6327], ["Al", 0.5242, 0.5349, 0.69], ["Al", 0.7658, 0.7169, 0.8526], ["Al", 0.2839, 0.8014, 0.7189], ["Si", 0.9935, 0.6218, 0.6991], ["Si", 0.0075, 0.4545, 0.7913], ["O", 0.247, 0.6325, 0.7222], ["O", 0.5679, 0.5832, 0.7756], ["N", 0.1533, 0.362, 0.6351], ["Si", 0.2005, 0.1468, 0.7671], ["N", 0.0678, 0.0059, 0.7514], ["O", 0.9714, 0.1014, 0.6689], ["N", 0.8816, 0.0533, 0.7223], ["Al", 0.7148, 0.2322, 0.9364], ["Si", 0.7939, 0.7631, 0.6542], ["N", 0.3421, 0.8789, 0.7541], ["Al", 0.8375, 0.5213, 0.6443], ["Si", 0.4715, 0.8204, 0.8315], ["Al", 0.6188, 0.683, 0.7416], ["O", 0.2173, 0.2214, 0.9163], ["O", 0.9486, 0.5963, 0.9169], ["O", 0.4568, 0.351, 0.6864], ["N", 0.8898, 0.0909, 0.7788], ["Al", 0.2331, 0.7573, 0.7797], ["O", 0.5643, 0.5234, 0.9611], ["Al", 0.5888, 0.1274, 0.867], ["Al", 0.7962, 0.0418, 0.6544], ["O", 0.3211, 0.7621, 0.8135], ["Al", 0.1023, 0.8978, 0.8717], ["N", 0.8783, 0.3194, 0.9149], ["N", 0.9901, 0.4959, 0.6337], ["O", 0.584, 0.5853, 0.8569], ["N", 0.1377, 0.7973, 0.9595], ["N", 0.5794, 0.1349, 0.9078], ["N", 0.6524, 0.3751, 0.7576], ["Si", 0.7088, 0.6723, 0.9497], ["Al", 0.4415, 0.1893, 0.9021], ["Si", 0.1941, 0.1999, 0.9493], ["O", 0.1159, 0.279, 0.9644], ["N", 0.1639, 0.1847, 0.7993], ["O", 0.9946, 0.4845, 0.9648], ["O", 0.8275, 0.197, 0.9621], ["N", 0.9722, 0.5446, 0.8183], ["Si", 0.992, 0.3388, 0.6464], ["N", 0.6102, 0.8417, 0.8113], ["Al", 0.9847, 0.6309, 0.9529], ["N", 0.8492, 0.195, 0.6327], ["O", 0.8713, 0.5931, 0.6773], ["Si", 0.524, 0.3633, 0.9487], ["Si", 0.5555, 0.0582, 0.693], ["O", 0.6694, 0.3851, 0.6349], ["Al", 0.7075, 0.2427, 0.7592], ["O", 0.4055, 0.7018, 0.8581], ["N", 0.3192, 0.3637, 0.86], ["O", 0.1228, 0.6371, 0.679], ["Si", 0.3115, 0.5064, 0.6438], ["Al", 0.2838, 0.2502, 0.8294], ["Al", 0.169, 0.2316, 0.8818], ["O", 0.8758, 0.3458, 0.7729], ["O", 0.397, 0.9307, 0.6955], ["O", 0.1371, 0.4354, 0.9242], ["O", 0.1457, 0.7857, 0.6325], ["O", 0.838, 0.6543, 0.9648], ["O", 0.3565, 0.5254, 0.6771], ["O", 0.4418, 0.8599, 0.9104], ["Al", 0.4212, 0.5524, 0.8713], ["Al", 0.3287, 0.7873, 0.8818], ["O", 0.902, 0.0909, 0.8286], ["Si", 0.8926, 0.2705, 0.8807], ["O", 0.9958, 0.4445, 0.8693], ["O", 0.5068, 0.9605, 0.8498], ["O", 0.4628, 0.5647, 0.723], ["O", 0.632, 0.0829, 0.7831], ["Al", 0.736, 0.0288, 0.8032], ["N", 0.1105, 0.0325, 0.9607], ["O", 0.5212, 0.0071, 0.959], ["O", 0.7237, 0.4693, 0.8481], ["O", 0.8087, 0.8888, 0.8641], ["O", 0.5023, 0.3561, 0.9155], ["O", 0.0861, 0.0189, 0.6308], ["O", 0.826, 0.6716, 0.6304], ["N", 0.6682, 0.9976, 0.6822], ["O", 0.7008, 0.801, 0.9624], ["O", 0.054, 0.35, 0.8077], ["O", 0.8739, 0.6423, 0.7663], ["Al", 0.9002, 0.7125, 0.9037], ["O", 0.1875, 0.3222, 0.7128], ["O", 0.9357, 0.8594, 0.6731], ["O", 0.3302, 0.6344, 0.9583], ["O", 0.0955, 0.7809, 0.7149], ["O", 0.983, 0.3344, 0.6812], ["O", 0.1367, 0.5768, 0.7747], ["O", 0.7616, 0.8765, 0.6353], ["O", 0.779, 0.8271, 0.7622], ["Al", 0.2884, 0.5142, 0.7119], ["Si", 0.2895, 0.5847, 0.9262], ["Al", 0.0107, 0.212, 0.6999], ["N", 0.2032, 0.8165, 0.863], ["N", 0.3224, 0.0303, 0.9243], ["Al", 0.5121, 0.2765, 0.657], ["Al", 0.0352, 0.5064, 0.9042], ["Si", 0.012, 0.189, 0.8026], ["Si", 0.4577, 0.992, 0.9273], ["Si", 0.9032, 0.9911, 0.754], ["O", 0.0528, 0.8781, 0.9107], ["N", 0.6406, 0.3191, 0.9598], ["O", 0.8089, 0.7246, 0.8158], ["N", 0.6362, 0.1012, 0.7283], ["Al", 0.5439, 0.3986, 0.8485], ["N", 0.2968, 0.6497, 0.6343], ["Al", 0.5073, 0.3874, 0.7738], ["O", 0.4567, 0.3369, 0.8125], ["O", 0.9228, 0.737, 0.8676], ["Si", 0.0621, 0.0209, 0.6642]]}, "structure_after_r2scan": {"lattice_angstrom": [[9.567, 5.524, 0.0], [-9.567, 5.524, 0.0], [0.0, 0.0, 47.204]], "sites_fractional": [["Ga", 0.9972, 0.4975, 0.5926], ["Ga", 0.1592, 0.8288, 0.5953], ["Ga", 0.0087, 0.0064, 0.5956], ["Ga", 0.1611, 0.3353, 0.5954], ["Ga", 0.325, 0.6653, 0.5952], ["Ga", 0.3322, 0.1701, 0.597], ["Ga", 0.488, 0.4993, 0.5933], ["Ga", 0.6763, 0.8384, 0.5955], ["Ga", 0.4949, 0.0022, 0.5893], ["Ga", 0.6572, 0.3365, 0.5956], ["Ga", 0.8303, 0.6704, 0.5908], ["Ga", 0.8335, 0.1713, 0.5942], ["N", 0.1625, 0.6669, 0.5794], ["N", 0.3258, 0.9974, 0.5814], ["N", 0.1701, 0.1731, 0.5812], ["N", 0.3254, 0.5026, 0.5792], ["N", 0.5031, 0.8359, 0.5835], ["N", 0.4966, 0.337, 0.5804], ["N", 0.6604, 0.668, 0.5809], ["N", 0.8377, 0.0035, 0.5813], ["N", 0.6617, 0.1706, 0.5815], ["N", 0.8282, 0.4998, 0.5809], ["N", 0.9986, 0.8363, 0.5804], ["N", 0.9967, 0.3334, 0.579], ["Ga", 0.1663, 0.6667, 0.5391], ["Ga", 0.3303, 0.9998, 0.5395], ["Ga", 0.1677, 0.1685, 0.5402], ["Ga", 0.3312, 0.4995, 0.5392], ["Ga", 0.5003, 0.8318, 0.5398], ["Ga", 0.4993, 0.3336, 0.5397], ["Ga", 0.6648, 0.6664, 0.5393], ["Ga", 0.835, 0.0008, 0.5399], ["Ga", 0.6677, 0.1689, 0.5393], ["Ga", 0.8328, 0.4993, 0.5394], ["Ga", 0.0009, 0.8348, 0.5393], ["Ga", 0.0009, 0.3337, 0.5389], ["N", 0.0, 0.5, 0.5258], ["N", 0.1667, 0.8333, 0.5258], ["N", 0.0, 0.0, 0.5258], ["N", 0.1667, 0.3333, 0.5258], ["N", 0.3333, 0.6667, 0.5258], ["N", 0.3333, 0.1667, 0.5258], ["N", 0.5, 0.5, 0.5258], ["N", 0.6667, 0.8333, 0.5258], ["N", 0.5, 0.0, 0.5258], ["N", 0.6667, 0.3333, 0.5258], ["N", 0.8333, 0.6667, 0.5258], ["N", 0.8333, 0.1667, 0.5258], ["Ga", 0.0, 0.5, 0.4844], ["Ga", 0.1667, 0.8333, 0.4844], ["Ga", 0.0, 0.0, 0.4844], ["Ga", 0.1667, 0.3333, 0.4844], ["Ga", 0.3333, 0.6667, 0.4844], ["Ga", 0.3333, 0.1667, 0.4844], ["Ga", 0.5, 0.5, 0.4844], ["Ga", 0.6667, 0.8333, 0.4844], ["Ga", 0.5, 0.0, 0.4844], ["Ga", 0.6667, 0.3333, 0.4844], ["Ga", 0.8333, 0.6667, 0.4844], ["Ga", 0.8333, 0.1667, 0.4844], ["N", 0.1667, 0.6667, 0.4708], ["N", 0.3333, 1.0, 0.4708], ["N", 0.1667, 0.1667, 0.4708], ["N", 0.3333, 0.5, 0.4708], ["N", 0.5, 0.8333, 0.4708], ["N", 0.5, 0.3333, 0.4708], ["N", 0.6667, 0.6667, 0.4708], ["N", 0.8333, 1.0, 0.4708], ["N", 0.6667, 0.1667, 0.4708], ["N", 0.8333, 0.5, 0.4708], ["N", 0.0, 0.8333, 0.4708], ["N", 1.0, 0.3333, 0.4708], ["Ga", 0.1667, 0.6667, 0.4293], ["Ga", 0.3333, 1.0, 0.4293], ["Ga", 0.1667, 0.1667, 0.4293], ["Ga", 0.3333, 0.5, 0.4293], ["Ga", 0.5, 0.8333, 0.4293], ["Ga", 0.5, 0.3333, 0.4293], ["Ga", 0.6667, 0.6667, 0.4293], ["Ga", 0.8333, 1.0, 0.4293], ["Ga", 0.6667, 0.1667, 0.4293], ["Ga", 0.8333, 0.5, 0.4293], ["Ga", 0.0, 0.8333, 0.4293], ["Ga", 1.0, 0.3333, 0.4293], ["N", 0.0, 0.5, 0.4158], ["N", 0.1667, 0.8333, 0.4158], ["N", 0.0, 0.0, 0.4158], ["N", 0.1667, 0.3333, 0.4158], ["N", 0.3333, 0.6667, 0.4158], ["N", 0.3333, 0.1667, 0.4158], ["N", 0.5, 0.5, 0.4158], ["N", 0.6667, 0.8333, 0.4158], ["N", 0.5, 0.0, 0.4158], ["N", 0.6667, 0.3333, 0.4158], ["N", 0.8333, 0.6667, 0.4158], ["N", 0.8333, 0.1667, 0.4158], ["Ga", 0.0, 0.5, 0.3743], ["Ga", 0.1667, 0.8333, 0.3743], ["Ga", 0.0, 0.0, 0.3743], ["Ga", 0.1667, 0.3333, 0.3743], ["Ga", 0.3333, 0.6667, 0.3743], ["Ga", 0.3333, 0.1667, 0.3743], ["Ga", 0.5, 0.5, 0.3743], ["Ga", 0.6667, 0.8333, 0.3743], ["Ga", 0.5, 0.0, 0.3743], ["Ga", 0.6667, 0.3333, 0.3743], ["Ga", 0.8333, 0.6667, 0.3743], ["Ga", 0.8333, 0.1667, 0.3743], ["N", 0.1667, 0.6667, 0.3608], ["N", 0.3333, 1.0, 0.3608], ["N", 0.1667, 0.1667, 0.3608], ["N", 0.3333, 0.5, 0.3608], ["N", 0.5, 0.8333, 0.3608], ["N", 0.5, 0.3333, 0.3608], ["N", 0.6667, 0.6667, 0.3608], ["N", 0.8333, 1.0, 0.3608], ["N", 0.6667, 0.1667, 0.3608], ["N", 0.8333, 0.5, 0.3608], ["N", 0.0, 0.8333, 0.3608], ["N", 1.0, 0.3333, 0.3608], ["H", 0.3333, 1.0, 0.3391], ["H", 0.1667, 0.1667, 0.3391], ["H", 0.3333, 0.5, 0.3391], ["H", 0.5, 0.8333, 0.3391], ["H", 0.6667, 0.6667, 0.3391], ["H", 0.6667, 0.1667, 0.3391], ["H", 0.8333, 0.5, 0.3391], ["H", 0.0, 0.8333, 0.3391], ["H", 1.0, 0.3333, 0.3391], ["Ga", 0.0031, 0.495, 0.0039], ["Ga", 0.1676, 0.829, 0.998], ["Ga", 0.0143, 0.9984, 0.9971], ["Ga", 0.1641, 0.3276, 0.0032], ["Ga", 0.3336, 0.6624, 0.9963], ["Ga", 0.3372, 0.1713, 0.0019], ["Ga", 0.5052, 0.5007, 0.0025], ["Ga", 0.6723, 0.8314, 0.9991], ["Ga", 0.5021, 0.9983, 0.9977], ["Ga", 0.6691, 0.3287, 0.9989], ["Ga", 0.8365, 0.6649, 0.0048], ["Ga", 0.83, 0.1624, 0.0002], ["N", 0.1728, 0.6655, 0.0136], ["N", 0.335, 0.0001, 0.0116], ["N", 0.1701, 0.1654, 0.0153], ["N", 0.335, 0.4977, 0.0125], ["N", 0.5018, 0.8294, 0.0113], ["N", 0.5057, 0.335, 0.0147], ["N", 0.6687, 0.6656, 0.0153], ["N", 0.8419, 0.9991, 0.0114], ["N", 0.6647, 0.1616, 0.014], ["N", 0.8343, 0.4953, 0.0148], ["N", 0.004, 0.833, 0.0144], ["N", 0.9988, 0.3272, 0.0153], ["Ga", 0.1688, 0.6678, 0.0547], ["Ga", 0.3338, 0.9996, 0.054], ["Ga", 0.1665, 0.1656, 0.0557], ["Ga", 0.3336, 0.5008, 0.0547], ["Ga", 0.5, 0.8328, 0.0535], ["Ga", 0.5013, 0.3335, 0.0555], ["Ga", 0.6668, 0.6672, 0.056], ["Ga", 0.8354, 0.0, 0.0537], ["Ga", 0.6659, 0.1659, 0.0547], ["Ga", 0.8324, 0.4983, 0.0557], ["Ga", 0.0018, 0.835, 0.0551], ["Ga", 0.9991, 0.3319, 0.056], ["N", 0.0, 0.5, 0.0686], ["N", 0.1667, 0.8333, 0.0686], ["N", 0.0, 0.0, 0.0686], ["N", 0.1667, 0.3333, 0.0686], ["N", 0.3333, 0.6667, 0.0686], ["N", 0.3333, 0.1667, 0.0686], ["N", 0.5, 0.5, 0.0686], ["N", 0.6667, 0.8333, 0.0686], ["N", 0.5, 0.0, 0.0686], ["N", 0.6667, 0.3333, 0.0686], ["N", 0.8333, 0.6667, 0.0686], ["N", 0.8333, 0.1667, 0.0686], ["Ga", 0.0, 0.5, 0.11], ["Ga", 0.1667, 0.8333, 0.11], ["Ga", 0.0, 0.0, 0.11], ["Ga", 0.1667, 0.3333, 0.11], ["Ga", 0.3333, 0.6667, 0.11], ["Ga", 0.3333, 0.1667, 0.11], ["Ga", 0.5, 0.5, 0.11], ["Ga", 0.6667, 0.8333, 0.11], ["Ga", 0.5, 0.0, 0.11], ["Ga", 0.6667, 0.3333, 0.11], ["Ga", 0.8333, 0.6667, 0.11], ["Ga", 0.8333, 0.1667, 0.11], ["N", 0.1667, 0.6667, 0.1236], ["N", 0.3333, 1.0, 0.1236], ["N", 0.1667, 0.1667, 0.1236], ["N", 0.3333, 0.5, 0.1236], ["N", 0.5, 0.8333, 0.1236], ["N", 0.5, 0.3333, 0.1236], ["N", 0.6667, 0.6667, 0.1236], ["N", 0.8333, 1.0, 0.1236], ["N", 0.6667, 0.1667, 0.1236], ["N", 0.8333, 0.5, 0.1236], ["N", 0.0, 0.8333, 0.1236], ["N", 1.0, 0.3333, 0.1236], ["Ga", 0.1667, 0.6667, 0.1651], ["Ga", 0.3333, 1.0, 0.1651], ["Ga", 0.1667, 0.1667, 0.1651], ["Ga", 0.3333, 0.5, 0.1651], ["Ga", 0.5, 0.8333, 0.1651], ["Ga", 0.5, 0.3333, 0.1651], ["Ga", 0.6667, 0.6667, 0.1651], ["Ga", 0.8333, 1.0, 0.1651], ["Ga", 0.6667, 0.1667, 0.1651], ["Ga", 0.8333, 0.5, 0.1651], ["Ga", 0.0, 0.8333, 0.1651], ["Ga", 1.0, 0.3333, 0.1651], ["N", 0.0, 0.5, 0.1786], ["N", 0.1667, 0.8333, 0.1786], ["N", 0.0, 0.0, 0.1786], ["N", 0.1667, 0.3333, 0.1786], ["N", 0.3333, 0.6667, 0.1786], ["N", 0.3333, 0.1667, 0.1786], ["N", 0.5, 0.5, 0.1786], ["N", 0.6667, 0.8333, 0.1786], ["N", 0.5, 0.0, 0.1786], ["N", 0.6667, 0.3333, 0.1786], ["N", 0.8333, 0.6667, 0.1786], ["N", 0.8333, 0.1667, 0.1786], ["Ga", 0.0, 0.5, 0.2201], ["Ga", 0.1667, 0.8333, 0.2201], ["Ga", 0.0, 0.0, 0.2201], ["Ga", 0.1667, 0.3333, 0.2201], ["Ga", 0.3333, 0.6667, 0.2201], ["Ga", 0.3333, 0.1667, 0.2201], ["Ga", 0.5, 0.5, 0.2201], ["Ga", 0.6667, 0.8333, 0.2201], ["Ga", 0.5, 0.0, 0.2201], ["Ga", 0.6667, 0.3333, 0.2201], ["Ga", 0.8333, 0.6667, 0.2201], ["Ga", 0.8333, 0.1667, 0.2201], ["N", 0.1667, 0.6667, 0.2336], ["N", 0.3333, 1.0, 0.2336], ["N", 0.1667, 0.1667, 0.2336], ["N", 0.3333, 0.5, 0.2336], ["N", 0.5, 0.8333, 0.2336], ["N", 0.5, 0.3333, 0.2336], ["N", 0.6667, 0.6667, 0.2336], ["N", 0.8333, 1.0, 0.2336], ["N", 0.6667, 0.1667, 0.2336], ["N", 0.8333, 0.5, 0.2336], ["N", 0.0, 0.8333, 0.2336], ["N", 1.0, 0.3333, 0.2336], ["H", 0.3333, 1.0, 0.2553], ["H", 0.1667, 0.1667, 0.2553], ["H", 0.3333, 0.5, 0.2553], ["H", 0.5, 0.8333, 0.2553], ["H", 0.6667, 0.6667, 0.2553], ["H", 0.6667, 0.1667, 0.2553], ["H", 0.8333, 0.5, 0.2553], ["H", 0.0, 0.8333, 0.2553], ["H", 1.0, 0.3333, 0.2553], ["Al", 0.9859, 0.3237, 0.9461], ["O", 0.6899, 0.587, 0.7238], ["O", 0.4396, 0.4935, 0.6303], ["Si", 0.766, 0.5142, 0.7431], ["O", 0.6491, 0.6568, 0.6716], ["N", 0.7621, 0.2235, 0.8556], ["O", 0.3987, 0.5636, 0.9077], ["Si", 0.7026, 0.9875, 0.717], ["Al", 0.9209, 0.6646, 0.7997], ["Si", 0.1557, 0.929, 0.939], ["O", 0.106, 0.7869, 0.8007], ["Si", 0.9394, 0.0379, 0.8595], ["O", 0.5655, 0.1767, 0.6766], ["Al", 0.5171, 0.9498, 0.7556], ["N", 0.3368, 0.2424, 0.7505], ["N", 0.9797, 0.1783, 0.8805], ["O", 0.7359, 0.6703, 0.9165], ["Al", 0.8414, 0.4129, 0.8457], ["Al", 0.1415, 0.7099, 0.8312], ["Al", 0.2981, 0.2375, 0.7102], ["Si", 0.1441, 0.6448, 0.6453], ["O", 0.3563, 0.2679, 0.9643], ["O", 0.4725, 0.2046, 0.8645], ["N", 0.1717, 0.0659, 0.6922], ["Al", 0.6744, 0.7266, 0.7955], ["Al", 0.0939, 0.9306, 0.7186], ["N", 0.1112, 0.0597, 0.8584], ["O", 0.5923, 0.8433, 0.7364], ["O", 0.8899, 0.5034, 0.7243], ["O", 0.2094, 0.646, 0.9051], ["O", 0.3855, 0.1735, 0.6325], ["Al", 0.5264, 0.526, 0.6927], ["Al", 0.761, 0.7119, 0.8527], ["Al", 0.276, 0.7889, 0.7193], ["Si", 0.9851, 0.6118, 0.6998], ["Si", 0.9989, 0.4449, 0.7919], ["O", 0.2346, 0.6185, 0.722], ["O", 0.5587, 0.5715, 0.7764], ["N", 0.1484, 0.3556, 0.6353], ["Si", 0.1915, 0.1362, 0.7674], ["N", 0.0591, 0.9939, 0.7519], ["O", 0.9644, 0.0922, 0.6692], ["N", 0.8729, 0.0407, 0.7225], ["Al", 0.7114, 0.2272, 0.9361], ["Si", 0.7854, 0.754, 0.6543], ["N", 0.333, 0.869, 0.7542], ["Al", 0.8318, 0.5139, 0.6449], ["Si", 0.4639, 0.8099, 0.8317], ["Al", 0.6079, 0.6722, 0.7427], ["O", 0.2132, 0.2165, 0.9164], ["O", 0.9449, 0.5911, 0.9168], ["O", 0.4516, 0.3411, 0.6871], ["N", 0.8817, 0.0805, 0.779], ["Al", 0.2251, 0.7477, 0.7801], ["O", 0.5615, 0.5189, 0.9609], ["Al", 0.5832, 0.1188, 0.8669], ["Al", 0.7898, 0.0335, 0.655], ["O", 0.3137, 0.7528, 0.8138], ["Al", 0.0984, 0.8923, 0.8713], ["N", 0.8746, 0.3138, 0.9147], ["N", 0.9847, 0.4883, 0.6339], ["O", 0.5798, 0.5805, 0.8566], ["N", 0.1339, 0.7926, 0.9594], ["N", 0.5761, 0.1285, 0.9079], ["N", 0.6404, 0.3613, 0.7576], ["Si", 0.7055, 0.6679, 0.9494], ["Al", 0.4382, 0.1823, 0.902], ["Si", 0.1913, 0.1959, 0.9493], ["O", 0.1133, 0.2753, 0.9645], ["N", 0.1557, 0.1739, 0.7996], ["O", 0.9909, 0.4799, 0.9647], ["O", 0.8245, 0.1927, 0.9622], ["N", 0.9631, 0.5354, 0.8185], ["Si", 0.9866, 0.3302, 0.6469], ["N", 0.603, 0.8318, 0.8118], ["Al", 0.981, 0.6259, 0.9526], ["N", 0.8442, 0.1867, 0.6329], ["O", 0.864, 0.5852, 0.6777], ["Si", 0.5211, 0.3583, 0.9485], ["Si", 0.5468, 0.0459, 0.6935], ["O", 0.6647, 0.3773, 0.6352], ["Al", 0.6983, 0.2318, 0.76], ["O", 0.3973, 0.6908, 0.8582], ["N", 0.3192, 0.3558, 0.8601], ["O", 0.1134, 0.6274, 0.6791], ["Si", 0.3078, 0.499, 0.6446], ["Al", 0.2732, 0.2318, 0.8303], ["Al", 0.167, 0.2276, 0.8819], ["O", 0.8667, 0.3359, 0.7735], ["O", 0.3881, 0.9174, 0.6956], ["O", 0.1333, 0.4303, 0.9243], ["O", 0.1397, 0.7778, 0.6325], ["O", 0.8347, 0.6506, 0.9646], ["O", 0.3523, 0.515, 0.6777], ["O", 0.4369, 0.8531, 0.9106], ["Al", 0.4173, 0.5445, 0.8714], ["Al", 0.3259, 0.7832, 0.8814], ["O", 0.8957, 0.0828, 0.8288], ["Si", 0.8881, 0.2635, 0.8806], ["O", 0.99, 0.4372, 0.8692], ["O", 0.4978, 0.9481, 0.8509], ["O", 0.4522, 0.5534, 0.7241], ["O", 0.6236, 0.0715, 0.7837], ["Al", 0.7291, 0.0184, 0.8036], ["N", 0.1083, 0.0287, 0.9607], ["O", 0.5163, 0.0005, 0.9593], ["O", 0.7128, 0.4557, 0.849], ["O", 0.8084, 0.8839, 0.8647], ["O", 0.4983, 0.3493, 0.9154], ["O", 0.0801, 0.0121, 0.6312], ["O", 0.8195, 0.6636, 0.6305], ["N", 0.6605, 0.9876, 0.6824], ["O", 0.6977, 0.7965, 0.9622], ["O", 0.0468, 0.3406, 0.8079], ["O", 0.8605, 0.6301, 0.7662], ["Al", 0.8963, 0.7066, 0.9033], ["O", 0.1795, 0.3111, 0.7129], ["O", 0.9266, 0.8502, 0.6731], ["O", 0.3262, 0.6291, 0.9582], ["O", 0.0868, 0.77, 0.7153], ["O", 0.9759, 0.3238, 0.6815], ["O", 0.1276, 0.5674, 0.7751], ["O", 0.7547, 0.8682, 0.6353], ["O", 0.7685, 0.8154, 0.7626], ["Al", 0.2805, 0.5028, 0.7121], ["Si", 0.2857, 0.5794, 0.9259], ["Al", 0.0026, 0.2003, 0.7006], ["N", 0.1982, 0.8104, 0.8629], ["N", 0.3188, 0.0244, 0.9242], ["Al", 0.5064, 0.2677, 0.6577], ["Al", 0.0311, 0.5006, 0.9039], ["Si", 0.0048, 0.1798, 0.8025], ["Si", 0.4542, 0.9861, 0.9273], ["Si", 0.8941, 0.9793, 0.7545], ["O", 0.048, 0.8728, 0.9106], ["N", 0.6379, 0.3148, 0.9597], ["O", 0.8026, 0.7159, 0.816], ["N", 0.6278, 0.0902, 0.7286], ["Al", 0.5334, 0.3883, 0.8486], ["N", 0.2909, 0.6415, 0.6348], ["Al", 0.4961, 0.3733, 0.7744], ["O", 0.4467, 0.3216, 0.8129], ["O", 0.9185, 0.7301, 0.8672], ["Si", 0.0551, 0.0115, 0.6647]]}, "definitions": "The barrier for holes is the channel's valence edge less the insulator's, and that for electrons is the insulator's conduction edge less the channel's. By our own rule, the glass's valence edge passes over one filled level for every 20 anions, which in oxides usually puts it 0.2 to 0.7 eV under the highest, and with nitrogen can put it further. Its conduction edge passes over up to as many empty levels that are spread over fewer than ten atoms.", "run_times": ["r²SCAN and HSE06 on the channel's crystal (4 atoms): 11 s on 16 vCPUs (Intel Xeon).", "melt, quench and vibrations of the glass with PET-MAD, 6 runs (124 atoms): 3,126 to 3,215 s each on 4 vCPUs (AMD EPYC).", "r²SCAN relaxation of the glass in the DFT code, 6 runs (124 atoms): 217 to 723 s each on 16 vCPUs (AMD EPYC).", "levels of the glass in the DFT code, once with HSE06 and twice with dielectric-dependent PBE0, 6 runs (124 atoms): 172 to 326 s each on 16 vCPUs (AMD EPYC, Intel Xeon).", "melt and quench of the insulator on the channel with PET-MAD, 10 runs (312 atoms): 786 to 1,884 s each on 16 vCPUs (AMD EPYC, Intel Xeon).", "r²SCAN relaxation of the stack in the DFT code, 10 runs (402 atoms): 315 to 1,106 s each on 16 vCPUs (AMD EPYC, Intel Xeon)."]}